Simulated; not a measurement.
{"formula": "MnNb3O6", "space_group": "C2/m", "property": "band gap", "method": {"name": "HSE06, without phonons or spin–orbit coupling", "program": "dft", "known_error": "In our tests on 44 magnetic insulators of 3d metals, HSE06 missed the measured gap, mostly an edge of absorption, by 0.7 eV on average, and was usually too wide."}, "notes": ["Those differ slightly, which adds to the error of any difference between the runs, and can by itself fail a check.", "Whether the gap is direct is judged in the zone of the magnetic cell, which is twice as large as the crystal's primitive cell and folds its bands.", "An atomic sphere holds only a third to three quarters of a 4d or 5d ion's spin.", "The remaining notes are on the crystal's structure and ground state.", "r²SCAN+U can choose the wrong magnetic order, or give one to a crystal that really has none."], "caution": "Some of these results are doubtful; see the notes after them.", "structure": {"cell": {"a": 9.661, "b": 10.153, "c": 6.562, "beta": 132.7}, "sites": [["Mn", "4i", 0.0187, 0, 0.2667], ["Nb", "4i", 0.4994, 0, 0.1965], ["Nb", "8j", 0.2219, 0.276, 0.2205], ["O", "4g", 0, 0.1497, 0], ["O", "4h", 0, 0.1464, 0.5], ["O", "8j", 0.1922, 0.3639, 0.9158], ["O", "8j", 0.198, 0.3663, 0.4728]], "relaxed_in": "r²SCAN+U (U = 1.7 eV on Mn)", "starting_structure": "a measured one from the Crystallography Open Database"}, "values": {"band_gap_eV": 0.38, "gap_type": "indirect", "least_direct_gap_eV": 0.65, "sizes_of_the_largest_moments_within_atomic_spheres_μB": {"Mn": 4.33, "Nb": 0.21}}, "ground_state": {"method": "r²SCAN+U", "program": "dft", "energy_above_hull_meV_per_atom": 21, "band_gap_eV": 0.1, "magnetic_order": "antiferromagnetic"}, "notes_on_the_results": {"notes": ["HSE06 can hold up moments and open a false gap in a compound of a 4d or 5d metal that is really a metal, as many ruthenates and molybdates are.", "The remaining notes are on the crystal's structure and ground state.", "The crystal's relaxation began in space group Immm with 20 atoms in the primitive cell, and didn't keep that symmetry."]}, "run_times": {"this_property": ["HSE06 single point with band energies, 2 runs (40 atoms, 18 k-points, spin-polarised): 56 s (bands at 4 k-points) and 69 s (bands at 5 k-points) on 32 vCPUs (AMD EPYC).", "PBEsol+U single point (40 atoms, 9 k-points, spin-polarised): 22 s on 4 vCPUs (AMD EPYC).", "PBEsol+U search for the lowest filling of the orbitals (40 atoms, 9 k-points, spin-polarised, light settings): 16 min on 4 vCPUs (AMD EPYC).", "PBEsol+U single point (40 atoms, 9 k-points, spin-polarised): 96 s on 4 vCPUs (AMD EPYC).", "HSE06 single point with band energies (40 atoms, 18 k-points, bands at 4 k-points, spin-polarised): 9.8 min on 32 vCPUs (AMD EPYC).", "Together these used 7.6 vCPU-hours."]}}